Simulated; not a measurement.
{"formula": "Ba2LaTi3O9", "space_group": "Cmmm", "property": "band gap", "method": {"name": "HSE06, without phonons or spin–orbit coupling", "program": "dft", "known_error": "In our tests HSE06 and r²SCAN disagreed on which magnets are half-metals, as on Co₂MnSi and Co₂FeSi, and we have no test of one spin's gap against measurement."}, "notes": ["HSE06 exaggerates a metal's splitting of the spins, and can make a half-metal of one that really has no such gap, or no moments.", "The calculation keeps the crystal's symmetry, so it could miss a gap that needs orbitals or charges to order, or atoms to pair.", "The remaining notes are on the crystal's structure and ground state.", "r²SCAN+U can choose the wrong magnetic order, or give one to a crystal that really has none."], "caution": "Some of these results are doubtful; see the notes after them.", "structure": {"cell": {"a": 5.636, "b": 16.887, "c": 3.971}, "sites": [["Ba", "4i", 0, 0.3325, 0], ["La", "2a", 0, 0, 0], ["Ti", "2c", 0.5, 0, 0.5], ["Ti", "4j", 0, 0.1663, 0.5], ["O", "2b", 0.5, 0, 0], ["O", "4f", 0.25, 0.25, 0.5], ["O", "4i", 0, 0.1593, 0], ["O", "8q", 0.2409, 0.0789, 0.5]], "relaxed_in": "r²SCAN+U (U = 1.4 eV on Ti)", "starting_structure": "a guess, made by putting other elements into another crystal's structure, and relaxing or resizing it with learned potentials"}, "values": {"band_gap_eV": 0.0, "gap_of_one_spin_eV": 4.07, "sizes_of_the_largest_moments_within_atomic_spheres_μB": {"Ti": 0.26}}, "ground_state": {"method": "r²SCAN+U", "program": "dft", "energy_above_hull_meV_per_atom": 0, "band_gap_eV": 0.0, "magnetic_order": "ferromagnetic"}, "notes_on_the_results": {"notes": ["Those differ slightly, which adds to the error of any difference between the runs, and can by itself fail a check.", "It is a half-metal in HSE06: the minority spin has a gap of 4.07 eV, with the Fermi level about 3.9 eV above the gap's lower edge.", "In r²SCAN+U it is a half-metal too.", "The remaining notes are on the crystal's structure and ground state.", "The ground state's Fermi level lies about 0.6 eV above a gap of about 2.5 eV, with 1 electron between them for every 15 atoms.", "The crystal comes out as a metal with its U, which suits insulators: a U favours moments, and an order of charges or orbitals that would open a gap can be missed."]}, "run_times": {"this_property": ["HSE06 single point with band energies, 2 runs (15 atoms, 105 k-points, bands at 11 k-points, spin-polarised): 48 s to 4.3 min each on 16 vCPUs.", "PBEsol+U single point (15 atoms, 12 k-points, spin-polarised): 14 s on 4 vCPUs (Intel Xeon).", "PBEsol+U search for the lowest filling of the orbitals (15 atoms, 12 k-points, spin-polarised, light settings): 4.6 min on 4 vCPUs (Intel Xeon).", "PBEsol+U single point (15 atoms, 12 k-points, spin-polarised): 22 s on 4 vCPUs (Intel Xeon).", "Together these used 1.7 vCPU-hours."]}}